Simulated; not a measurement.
{"formula": "SrCa5O6", "space_group": "C2/m", "property": "point defect", "of": {"defect": "Sr vacancy"}, "method": {"name": "r²SCAN supercell at one k-point, searched from several starting structures in PBEsol, corrected for its size, and set against HSE06's band edges", "program": "VASP 6.6.1, with our DFT code for the band edges and the permittivity, and pydefect 0.10.1 for the correction", "known_error": "This sort of defect wasn't checked systematically, but donors' levels deeper than 0.1 eV were 0.4 eV from measured ones on average, and anion vacancies' 0.6 eV, and localised holes were up to 0.8 eV too deep; formation energies were 0.5 eV off for Schottky and Frenkel pairs, nearly all in halides, and a like calculation of neutral oxygen vacancies was 0.8 eV off."}, "notes": ["Charges from +2 to −2 were calculated, in a supercell of 60 atoms whose images lie 9.7 Å apart. There, at one mean-value k-point, away from Γ, VASP relaxed 22 defect structures with PBEsol, and then, with r²SCAN, the best at each charge that the defect held. A relaxation stops, often at its first step in the second functional, once it is predicted to gain under 4 meV more in the first or 8 meV in the second, and that gain is counted. One that runs out of steps may have up to 50 meV left. The size correction (after Kumagai and Oba) uses a static permittivity of 15.3 to 15.6 by axis.", "At a charge of 0 or above, the vacancy's holes can bond the anions around it in many ways. So further starting structures brought those anions together, or moved one towards the empty site. The most promising new structures, if any, were also relaxed in r²SCAN, and count where it finds them clearly lower. A still lower one isn't ruled out.", "The remaining notes are on the crystal's structure and ground state.", "The gap in r²SCAN is typically 20 to 30% too narrow, by our tests."], "caution": "Some of these results are doubtful; see the notes after them.", "structure": {"cell": {"a": 5.954, "b": 10.314, "c": 5.949, "beta": 109.48}, "sites": [["Sr", "2a", 0, 0, 0], ["Ca", "2d", 0, 0.5, 0.5], ["Ca", "4g", 0, 0.3334, 0], ["Ca", "4h", 0, 0.1683, 0.5], ["O", "4i", 0.2582, 0, 0.7435], ["O", "8j", 0.2433, 0.3281, 0.7462]], "relaxed_in": "r²SCAN", "starting_structure": "a calculated one from the Alexandria database"}, "values": {"host_band_gap_eV": 5.19, "stable_charges": null, "transition_levels": [{"charges": "0/-1", "above_valence_band_eV": null, "below_conduction_band_eV": null}, {"charges": "-1/-2", "above_valence_band_eV": 1.38, "below_conduction_band_eV": 3.81, "kind": "hole localised at the defect"}], "formation_energy_with_fermi_level_at_valence_band_top_eV": {"+2": 3.64, "+1": 3.73, "0": null, "-1": 4.12, "-2": 5.5}, "formation_energy_with_fermi_level_in_mid_gap_eV": 0.3, "growth_for_these_energies": {"favours_the_defect": "most", "chemical_potentials_from_elements_at_0_K_eV": {"Sr": -4.85}, "in_equilibrium_with": ["the phases into which the crystal would decompose, in its place", "O₂ gas at 1000 K and 1 bar", "solid SrO from the Materials Project"]}, "opposite_growth": {"chemical_potentials_from_elements_at_0_K_eV": {"Sr": 0.0}, "in_equilibrium_with": ["the phases into which the crystal would decompose, in its place", "elemental Sr"], "adds_to_formation_energy_eV": 4.85}, "unpaired_electrons": {"-1": 1, "-2": 0}, "capture_of_a_carrier": {"charge_before": -1, "captures": "electron", "zero_phonon_line_eV": 3.81, "relaxation_energy_eV": 0.91, "mean_phonon_energy_meV": 50, "huang_rhys_factor": 18.3, "classical_barrier_to_nonradiative_capture_eV": 2.3, "emission_peak_if_radiative_eV": 2.9, "emission_width_at_300_K_eV": 0.58}}, "ground_state": {"method": "r²SCAN", "program": "our DFT code", "energy_above_hull_meV_per_atom": 19, "magnetic_order": "none"}, "notes_on_the_results": {"notes": ["Aligned by the mean electrostatic potential, HSE06's valence-band top lies 0.73 eV below r²SCAN's, and its conduction-band bottom 0.38 eV above r²SCAN's, whose gap is 4.09 eV with the supercell's settings. Unless it is said below, a deep level stays put while those edges move, so its depth changes by that edge's shift.", "The level (0/−1) isn't given: a further hole may well be held like the one before it, but this method can't show how deeply. At the level (−1/−2) the hole is localised on a single O (one with 5 Ca neighbours). Its energy is taken from the orbital that it empties, in the distorted cell with that orbital filled, since r²SCAN would spread it out, and moves with the valence-band top from r²SCAN to HSE06.", "At a charge of −2, its 6 nearest O (at first 2.50 Å away) move about 0.1 Å outwards. At a charge of +1, with one unpaired electron and 78% of the atoms' spin on three O, one O atom nearby moves 2.3 Å, into the empty site, and then has 1 O at 1.44 Å. At a charge of +2, one O atom nearby moves 2.2 Å, into the empty site, and then has 2 O at 1.50 Å. At a charge of −1 the defect has the localised hole. 75% of its orbital is on one O, with 8% on another O, 4.5 Å away. The first O's 5 bonds to Ca, of 2.26 to 2.38 Å, lengthen by between 0.06 and 0.11 Å.", "These energies put the crystal 19 meV per atom above its competing phases of other formulas, which is within the functional's error, so it is taken as level with them, which narrows the chemical potentials' range or fixes them.", "At a charge of −1 the defect can capture an electron from the conduction-band bottom, which frees 3.81 eV. The atoms then move, by 1.6 amu^½ Å in mass-weighted distance, and give 0.91 eV to phonons, so the emission peaks at 2.90 eV. Of that relaxation, 0.44 eV is the correction for the cell's size, mostly for the ions' polarisation beyond it. The motion and its forces are only those within the cell. By the forces that set off that motion, the phonons' mean energy is 50 meV, and so the Huang–Rhys factor is 18. That makes the band 0.50 eV wide at half its height in the cold, and 0.58 eV at 300 K. The two states' parabolas cross 2.3 eV up, which is the classical barrier to capture without light. Any error in HSE06's gap passes into these energies. Stiff modes rule the phonons' mean energy, so the Huang–Rhys factor is a lower bound. In our tests in GaN, this method's emission peaks were 0.15 to 0.9 eV too low.", "These further numbers aren't settled. By r²SCAN's own states, at +2, +1, 0, −1 and −2, without the trapped one, (0/−1) lies 0.66 eV inside the valence band, and (+1/−1) lies 0.32 eV above the valence-band top.", "By this method a hole also traps itself in the perfect crystal, by 0.29 eV, so no more than the rest of its depth binds it to the defect. Whether a charge more positive than 0 is stable isn't known, since that turns on an energy that this method can't give.", "These numbers aren't settled, and are only for information. The charges that came out stable are +2, +1, −1 and −2. With the Fermi level at the valence-band top, the formation energy came out at 4.04 eV or less at a charge of 0. A bound isn't a run's energy, but that of the next charge with a weakly bound carrier added. Counted from the valence-band top, the runs put the level (+2/+1) at 0.09 eV and the level (+1/−1) at 0.19 eV.", "O₂ is taken as no richer than at 1000 K and 1 bar, and all else is at 0 K. With the Fermi level less than 2.44 eV below the conduction-band bottom its energy is below zero, so it would form until it had pushed the Fermi level back.", "Only the nearest neighbours are listed, so longer bonds may be left out. HSE06 often makes so wide a gap too narrow, by a few tenths of an eV or, in the widest, by over 2 eV, so levels may lie further from one edge or both than is given, and one just inside the true gap may be missed. The edges' error also passes into the formation energies of charged states, and of those with a shallow or localised carrier."]}, "run_times": {"this_property": ["Our DFT code, r²SCAN single point (12 atoms, 60 k-points): 9 s on 4 vCPUs (AMD EPYC).", "Our DFT code, HSE06 single point with band energies (12 atoms, 36 k-points, bands at 1 k-point): 34 s on 16 vCPUs (AMD EPYC).", "Our DFT code, r²SCAN single point with band energies (12 atoms, 5×5×5 k-mesh, bands at 4 k-points): 13 s on 4 vCPUs (AMD EPYC).", "Our DFT code, r²SCAN DFPT Γ-point phonons, permittivity and Born charges with their ground state (12 atoms, 60 k-points, further k-points of its own for the field's response): 26 s on 16 vCPUs (AMD EPYC).", "pydefect, finite-size charge corrections, 27 runs: 2 to 4 s each on 4 vCPUs (AMD EPYC), summing to 78 s.", "Its runs, timed or not, include those on the perfect crystal, and any on an element, but not those behind its hull of competing phases."]}}